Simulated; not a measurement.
{"formula": "Fe2Mo3O8", "space_group": "Cmc2_1", "property": "the band gap as a Kohn–Sham gap plus an explicit derivative discontinuity", "method": {"name": "the GLLB-SC potential, starting from the crystal as relaxed in r²SCAN+U (U = 2.5 eV on Fe and 2.7 eV on Mo)", "program": "GPAW 26.7.0", "in_general": "Kuisma and colleagues' potential (2010) models exact exchange, and jumps when an electron is added. It runs self-consistently on the ground state's structure, in any antiferromagnetic order, without spin–orbit coupling. Against measured gaps (Tran and Blaha's list, 2017), at measured cells, ours err by 0.35 eV without bias for 29 common s–p semiconductors. They average 0.8 eV too high for 19 wide-gap insulators, and 0.9 too low for four copper(I) compounds. GPAW gives the levels and the discontinuity, and our own scripts find the band edges. Any check in JDFTx uses pseudopotentials from an atomic solver of our own, since it can't read GPAW's files."}, "values": {"band_gap_in_GLLB-SC_in_eV": null, "excess_of_the_least_direct_gap_over_the_band_gap_in_GLLB-SC_in_eV": null}, "structure": {"cell": {"a": 5.778, "b": 10.014, "c": 10.13}, "sites": [["Fe", "4a", 0, 0.1684, 0], ["Fe", "4a", 0, 0.1685, 0.4403], ["Mo", "4a", 0, 0.3548, 0.7371], ["Mo", "8b", 0.2182, 0.4275, 0.2373], ["O", "4a", 0, 0.0152, 0.8528], ["O", "4a", 0, 0.1654, 0.6345], ["O", "4a", 0, 0.3333, 0.1218], ["O", "4a", 0, 0.4996, 0.3775], ["O", "8b", 0.2342, 0.2449, 0.8471], ["O", "8b", 0.2496, 0.0826, 0.1229]], "relaxed_in": "r²SCAN+U (U = 2.5 eV on Fe and 2.7 eV on Mo)", "starting_structure": "a measured one from the Crystallography Open Database"}, "notes_on_the_results": {"notes": ["Band gap in GLLB-SC, by GPAW, on the structure and in the magnetic order that r²SCAN+U gave: not settled, since the electrons did not reach self-consistency."]}, "run_times": {"this_calculation": ["GPAW, GLLB-SC ground state and band-edge search, with its SCF unconverged (26 atoms, 32 k-points, spin-polarised): 37 min on 16 vCPUs (AMD EPYC)."]}}